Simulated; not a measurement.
{"formula": "LaCu2O4", "space_group": "I4_1/a", "property": "band gap", "method": {"name": "HSE06, without phonons or spin–orbit coupling", "program": "dft", "known_error": "In our tests on nine magnetic oxides of copper, HSE06's gap was always wider than the measured one, by 1.4 eV on average."}, "notes": ["Whether the gap is direct is judged in the zone of the magnetic cell, which is twice as large as the crystal's primitive cell and folds its bands.", "HSE06 can hold up moments and open a false gap in a compound of more than divalent copper that is really a metal.", "The remaining notes are on the crystal's structure and ground state.", "r²SCAN can choose the wrong magnetic order, or give one to a crystal that really has none."], "caution": "The crystal's structure or ground state is in some doubt; see the notes after the results.", "structure": {"origin_choice": 2, "cell": {"a": 5.88, "c": 9.743}, "sites": [["La", "4a", 0, 0.25, 0.125], ["Cu", "8d", 0, 0, 0.5], ["O", "16f", 0.1429, 0.0249, 0.3261]], "relaxed_in": "r²SCAN", "starting_structure": "a calculated one from the Alexandria database"}, "values": {"band_gap_eV": 1.77, "gap_type": "direct", "least_direct_gap_eV": 1.77, "sizes_of_the_largest_moments_within_atomic_spheres_μB": {"Cu": 0.7}}, "ground_state": {"method": "r²SCAN", "program": "dft", "energy_above_hull_meV_per_atom": 0, "band_gap_eV": 0.41, "magnetic_order": "antiferromagnetic"}, "notes_on_the_results": {"notes": ["The remaining notes are on the crystal's structure and ground state.", "In its magnetic order, a distortion strains the crystal by up to 1.5% and shifts atoms by up to 0.05 Å, which is averaged out in the structure that is given."]}, "run_times": {"this_property": ["HSE06 single point with band energies (28 atoms, 30 k-points, bands at 2 k-points, spin-polarised): 8.2 min on 16 vCPUs (AMD EPYC)."]}}